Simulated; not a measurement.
{"material": "amorphous In₃₈Al₂₃Si₂₀Sn₁₉ oxide", "nominal_atomic_percent": {"Al": 8.53, "In": 14.1, "O": 62.89, "Si": 7.42, "Sn": 7.05}, "how_its_cells_were_made": "The learned potential PET-MAD-S 1.6 cooled 6 melts of about 99 atoms (starting temperature 3000 to 4000 K) at 65 to 87 K/ps, with its pressure corrected to DFT's, to 45% of their starting temperature, and then to 300 K in a few ps. VASP, in r²SCAN+rVV10 without spin, then relaxed each glass's atoms and volume at 0 K. Springs kept the hot anions from pairing. So fast a quench leaves more disorder than a real glass has, and the composition may really crystallise or unmix.", "cell": "Number 2 of 6. One cell's values scatter about the glass's.", "atoms_in_the_cell": {"Al": 8, "In": 14, "O": 63, "Si": 8, "Sn": 7}, "structure": {"method": "A learned potential's quench, last relaxed in r²SCAN+rVV10 by our DFT code.", "cubic_cell_side_angstrom": 10.808, "positions_angstrom": {"Al": [[8.14, 5.43, 0.26], [9.68, 2.97, 1.93], [2.56, 6.84, 1.99], [8.07, 5.97, 4.77], [6.62, 4.18, 2.7], [8.2, 1.41, 7.97], [5.69, 2.42, 9.98], [5.16, 9.45, 0.25]], "In": [[0.13, 0.24, 10.52], [5.45, 10.28, 8.17], [9.8, 1.11, 5.14], [9.56, 9.79, 2.64], [6.91, 4.51, 8.17], [4.27, 1.89, 2.24], [1.9, 5.89, 5.38], [6.93, 9.37, 5.28], [10.69, 7.47, 10.35], [1.53, 3.21, 0.52], [6.5, 7.6, 2.56], [9.29, 9.2, 7.92], [2.88, 7.72, 9.66], [7.2, 1.12, 2.48]], "O": [[3.32, 8.27, 2.48], [0.3, 10.02, 7.34], [4.51, 1.4, 9.1], [2.28, 2.13, 2.15], [1.87, 1.27, 10.13], [5.76, 8.54, 6.92], [2.95, 5.7, 7.22], [6.65, 10.04, 10.34], [7.72, 10.51, 7.98], [3.03, 10.66, 3.61], [8.67, 2.0, 6.43], [7.49, 7.56, 4.29], [0.62, 4.71, 6.82], [0.52, 10.37, 1.7], [2.91, 3.84, 5.21], [9.02, 4.18, 8.57], [1.19, 1.73, 5.11], [8.15, 10.7, 3.95], [5.53, 7.81, 0.78], [8.72, 3.77, 0.21], [6.76, 5.49, 1.48], [9.39, 6.46, 0.88], [9.06, 8.87, 5.86], [9.4, 9.46, 10.18], [9.42, 5.37, 3.88], [5.94, 0.26, 6.2], [6.67, 5.1, 4.18], [4.04, 6.45, 5.02], [1.01, 7.28, 1.26], [0.44, 7.4, 5.83], [2.96, 3.38, 9.73], [4.63, 10.42, 1.62], [7.21, 6.06, 9.74], [5.86, 1.99, 0.9], [10.24, 1.67, 3.14], [7.98, 3.05, 2.62], [8.22, 5.74, 6.49], [5.6, 5.34, 6.83], [0.11, 10.12, 4.54], [10.18, 7.98, 3.5], [5.49, 4.15, 9.88], [2.66, 0.21, 7.97], [1.26, 9.22, 9.58], [4.92, 3.79, 3.02], [3.47, 6.07, 0.67], [2.71, 8.44, 7.51], [3.7, 1.39, 5.63], [5.41, 9.13, 3.72], [8.52, 0.37, 1.06], [7.99, 8.78, 1.52], [6.94, 2.37, 8.73], [2.33, 2.62, 7.51], [0.15, 4.23, 1.87], [5.79, 2.92, 5.78], [10.43, 2.17, 0.49], [1.72, 6.01, 3.33], [9.56, 1.62, 9.11], [9.65, 7.27, 8.56], [4.17, 9.44, 9.68], [1.38, 6.3, 9.39], [4.6, 6.82, 9.01], [0.37, 3.87, 9.63], [5.55, 1.18, 3.76]], "Si": [[2.47, 2.4, 5.86], [4.05, 9.6, 2.95], [1.75, 9.68, 7.99], [9.72, 3.12, 9.83], [8.06, 9.83, 0.27], [2.87, 1.63, 8.88], [5.29, 1.46, 5.37], [10.45, 8.55, 5.04]], "Sn": [[5.33, 5.97, 10.65], [10.62, 6.12, 2.53], [9.87, 5.65, 7.46], [1.92, 4.58, 8.46], [1.28, 0.72, 3.22], [4.89, 4.56, 5.05], [4.48, 7.02, 7.0]]}}, "density": {"method": "The volume that VASP's r²SCAN+rVV10 gave after the learned potential's quench.", "known_error": "It was 4% from the measured density (root mean square) in 45 oxide glasses and dense films.", "g_per_cm3": 5.11}, "thermal_conductivity": {"method": "Calculated by the harmonic theory of Allen and Feldman, in r²SCAN+rVV10 without spin, by our plane-wave PAW DFT code. That relaxed the cell's atoms again at its volume, to 0.003 eV/Å, and found its force constants by perturbation theory, at 500 eV and Γ. They were interpolated to 4×4×4 wavevectors, with the long-ranged forces of the Born charges. A mode's diffusivity sums its couplings to the others by the heat flux, and we gave that sum's delta function a Gaussian's standard deviation of 1.2 meV, which is four spacings of the lower half of the modes. The modes have Bose–Einstein statistics, and the structure is frozen at every temperature. Anharmonicity, the long free paths of sound waves, any electrons' heat and a film's interfaces are left out.", "known_error": "It usually reads low, and it failed its check on films. For about 55 bulk oxide glasses at room temperature, it gave a median 0.8 of the measured value, and 0.65 to 1.1 for eight in ten. About a quarter of those were measured as diffusivities, which we multiplied by our own heat capacities. For 19 oxide and nitride films the median was 0.8 too, but that range was 0.5 to 1.6, and it predicted the changes between one laboratory's films no better than assuming none. In–Zn and In–Ga–Zn oxides read 0.45 to 0.75, and no oxide of Hf or Zr could be checked. Other temperatures are nearly unchecked, and the cold values can be much lower still, as Si₃N₄'s was at 100 K.", "at_300_k_w_per_m_k": 0.7, "along_x_y_and_z_at_300_k_w_per_m_k": [0.74, 0.677, 0.681], "by_temperature_w_per_m_k": {"100 K": 0.383, "150 K": 0.509, "200 K": 0.595, "250 K": 0.656, "300 K": 0.7, "400 K": 0.756, "500 K": 0.788, "600 K": 0.808}}, "dielectric_response": {"method": "Perturbation theory in r²SCAN+rVV10 by our DFT code, on a shifted 2×2×2 mesh, with the ions' part from the harmonic modes at Γ. One soft mode can dominate that part in a cell.", "known_error": "These weren't themselves checked against measurements. In 356 oxide cells both constants were a median 2% above those of a method in VASP, whose static constant erred by about 25% against measured oxides. That one was 1.6 to 1.8 times too high for five of nine films with much La or Zr, and only 0.4 to 0.6 of the four highest measured constants, those of Nb₂O₅, SrTa₂O₆, LaLuO₃ and a bismuth borate.", "electronic_dielectric_constant": 3.46, "static_dielectric_constant": 13.3, "mean_born_charges_e": {"Al": 2.77, "In": 3.23, "O": -1.93, "Si": 3.38, "Sn": 3.92}}, "run_times": ["r²SCAN+rVV10 relaxation, perturbation theory with a field and Allen–Feldman sums in our DFT code (100 atoms): 559 s on 16 vCPUs (AMD EPYC)."]}